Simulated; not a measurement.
{"film": "amorphous InGaZnO₄ of low density (5.24 g/cm³)", "defect": "one F in place of an O", "method": "Plane-wave PAW DFT in our DFT code, at the one k-point (¼, ¼, ¼) and at the film's own fixed lattice. r²SCAN found the structures, with the middle of a smooth cutoff at 330 eV in the searches and then at 540 eV. HSE06, DD-PBE0 and HISS are single points at those structures, at 510 eV. DD-PBE0 has 1/ε∞ = 0.307 of exact exchange, by the film's calculated ε∞, and HISS is a double range-separated hybrid. An even number of electrons was relaxed without spin, and then tested for a lower magnetic state in r²SCAN, but not in the hybrids. \"HSE06, relaxed\" is no single point, but has each structure converged again in HSE06. At each charge DFT relaxed starting structures about the site. Where a first round of those gave a form of the wanted sort, with an even number of electrons, a learned potential proposed more. The lowest form of that sort was taken, which needn't be the lowest in the cell. Where hops were searched, it then settled, step by step, into any lower minimum that it reaches with its charge kept, either over less than 0.2 eV or, if that minimum is no hop away, by a way no higher than its lowest hop. The film wasn't annealed about it. At +1 it's the ion F⁻ at the chosen O's site, or within 2.5 Å of it. At −1, r²SCAN searched for a form that traps two further electrons on metals, of which one lies within 4.2 Å of that site or of the ion. Where there is none, or the level (+1/−1) lies over the conduction edge, it's a shallow donor as far as this search shows, and any such trap is at most metastable. Its starts had the ion at or beside its site, so that form and level are for an ion that has had no time to diffuse away. Parting into a neutral vacancy and a distant ion is often lower, and is estimated apart, where both were calculated. That adds the vacancy's formation energy to that of the added ion that is its cell's lowest in r²SCAN, with no interaction or barrier. Charge 0 wasn't searched, since all three traps of one electron that we tested gave it to the band in a larger cell. A formation energy has the Fermi level at the same method's conduction edge, counts F from ½F₂ and O from ½O₂ at rest, and has Kumagai and Oba's correction for a charge's images. A level (q/q′) is the Fermi level at which those charges' lowest forms tie. Unless they say otherwise, levels are counted from the same method's conduction edge in the perfect cell, with its atoms at rest, so a positive one is in the band. The valence edge is that cell's highest filled level, and a level under it means that the holes would rather be in the band. Two charges' forms may lie at different places, and what is calculated from both then includes the energy of that move. A site that has no such form, as one that traps nothing, has no value. Two sites that lead to one form count once. Each quantity is over the sites that have it in all the methods shown, if there are at least four, and a method that lacks over a fifth of its sites isn't shown. Any groups are by the metals about the defect's anion, or for a level or a filling about the O that was taken out.", "film's_making": "The film is modelled by 8 cubic, periodic and stoichiometric cells of 168 atoms, with no surface and no hydrogen of their own. A learned potential cooled each from a melt, at 10 K/ps from 1,900 to 700 K, in a swollen box that it then released, which left it less dense, with wider voids. r²SCAN relaxed the cells to zero pressure, though a cube keeps a shear stress of about 1 GPa, and aged them: it put a vacancy (neutral, and +2) or a proton at each O, or a hydride beside each metal atom, relaxed, undid that and relaxed again, and kept any form that was over 0.04 eV lower with no O–O or metal–metal bond. A wider search can still find lower ones. A sputtered or ALD film isn't made so, and its structure may differ.", "known_errors": {"levels": "At 30 sites of ten such defects in three compositions, r²SCAN's search was repeated with up to twice the starts and other random shakes. Of their 55 forms, 51 kept their energy within 0.05 eV. The other four differed by 0.3 to 0.5 eV (20 to 35% of r²SCAN's mean gap), two each way, so a search can miss a lower form. The two that fell were among the five traps beside F or Cl, so the level (+1/−1) may well be too high, there by 0.15 eV. In cells four times as large, relaxed again in r²SCAN at the lower cutoff and with no new search, 55 formation energies moved by 0.13 eV, and 39 levels by 0.12 (root mean squares; both about 9% of that gap). Those of charged added O, of two holes and of two trapped electrons moved by up to 0.5. At the same structures, 16 r²SCAN levels differed in VASP by 0.04 eV, and 47 formation energies by 0.08 (root mean squares; 3 and 6% of that gap). From each method's conduction edge, 27 two-electron levels of added O, and of N, F or Cl in an O's place, lay on average 0.60 eV higher in r²SCAN than in the RPA with G₀W₀'s edge, and 0.42 higher in HSE06 (20 and 14% of G₀W₀'s gap). DD-PBE0's and HISS's differed from the RPA's by 2 and 4% of it (root mean squares)."}, "lab_check": {"levels": "No energy or level of this defect in an amorphous film was compared with a measurement, so those and their trends with composition are unchecked. In crystals, the enthalpies of making ZnF₂ and GaF₃ from their metals' oxides and F₂, with O₂ given off, were compared with measured ones, at 298 K and with r²SCAN's harmonic modes. HSE06's were 2.5% off (0.05 eV for each F; a root mean square), within our bar of 0.2 eV, r²SCAN's and DD-PBE0's 3%, and HISS's 6%. In crystalline In₂O₃ and ZnO, r²SCAN's search found no form that traps further electrons. That agrees with measured films of In₂O₃ and (Mg,Zn)O, in which F is a shallow donor, though most of their F gives no carrier. HSE06's gap of amorphous InGaZnO₄ is 21% under measured ones, and DD-PBE0's and HISS's are 8 to 9% over."}, "density_g/cm³": 5.24, "sites": "16 in 8 cells, each an O that was chosen at random, apart from its cell's others", "of_which_had_their_hops_searched,_and_so_could_settle_lower": 15, "mean_gap_eV": {"r²SCAN": 1.39, "HSE06": 2.52, "DD-PBE0": 3.78, "HISS": 3.4, "HSE06, relaxed": 2.58}, "sites_with_a_form_from_r²SCAN's_search,_by_charge": {"+1": 16, "−1": 16}, "sites_with_both_even_charges,_by_the_stablest_at_the_conduction_edge": {"r²SCAN": {"+1": 16}, "HSE06": {"+1": 16}, "DD-PBE0": {"+1": 9, "−1": 7}, "HISS": {"+1": 13, "−1": 3}, "HSE06, relaxed": {"+1": 16}}, "the level (+1/−1) from the conduction edge, in eV": {"sites": 16, "mean": {"r²SCAN": 0.68, "HSE06": 0.48, "DD-PBE0": 0.0, "HISS": 0.23, "HSE06, relaxed": 0.43}, "standard_deviation": {"r²SCAN": 0.19, "HSE06": 0.18, "DD-PBE0": 0.18, "HISS": 0.2, "HSE06, relaxed": 0.17}, "least": {"r²SCAN": 0.29, "HSE06": 0.09, "DD-PBE0": -0.4, "HISS": -0.19, "HSE06, relaxed": 0.06}, "most": {"r²SCAN": 0.89, "HSE06": 0.73, "DD-PBE0": 0.29, "HISS": 0.55, "HSE06, relaxed": 0.65}, "HSE06's_mean_by_the_metals": {"Ga2Zn": "0.54 at 6 sites", "InGaZn": "0.17 at 3 sites"}, "note": "At 9 of the 16 the trap is shallow in r²SCAN, and a larger cell may not hold it."}, "the formation energy at charge +1, in eV": {"sites": 16, "mean": {"r²SCAN": -0.94, "HSE06": -0.7, "DD-PBE0": -0.19, "HISS": -0.32, "HSE06, relaxed": -0.66}, "standard_deviation": {"r²SCAN": 0.31, "HSE06": 0.28, "DD-PBE0": 0.26, "HISS": 0.26, "HSE06, relaxed": 0.27}, "least": {"r²SCAN": -1.47, "HSE06": -1.14, "DD-PBE0": -0.57, "HISS": -0.71, "HSE06, relaxed": -1.07}, "most": {"r²SCAN": -0.43, "HSE06": -0.24, "DD-PBE0": 0.25, "HISS": 0.1, "HSE06, relaxed": -0.21}, "HSE06's_mean_by_the_metals": {"GaZn": "-0.70 at 3 sites", "InZn2": "-1.00 at 3 sites"}}, "the formation energy at charge −1, in eV": {"sites": 16, "mean": {"r²SCAN": 0.41, "HSE06": 0.26, "DD-PBE0": -0.19, "HISS": 0.13, "HSE06, relaxed": 0.21}, "standard_deviation": {"r²SCAN": 0.37, "HSE06": 0.38, "DD-PBE0": 0.39, "HISS": 0.4, "HSE06, relaxed": 0.37}, "least": {"r²SCAN": -0.22, "HSE06": -0.34, "DD-PBE0": -0.83, "HISS": -0.55, "HSE06, relaxed": -0.37}, "most": {"r²SCAN": 1.14, "HSE06": 0.89, "DD-PBE0": 0.51, "HISS": 0.88, "HSE06, relaxed": 0.86}, "HSE06's_mean_by_the_metals": {"GaZn": "0.57 at 3 sites", "InZn": "0.05 at 3 sites", "InZn2": "0.11 at 3 sites"}, "note": "At 9 of the 16 the trap is shallow in r²SCAN, and a larger cell may not hold it."}, "the Fermi level at which the ion at charge +1 would take two electrons and part into a neutral vacancy and a distant ion, from the conduction edge, in eV": {"sites": 13, "mean": {"r²SCAN": 0.59, "HSE06": 0.41, "DD-PBE0": -0.07, "HISS": 0.16, "HSE06, relaxed": 0.37}, "standard_deviation": {"r²SCAN": 0.18, "HSE06": 0.17, "DD-PBE0": 0.18, "HISS": 0.21, "HSE06, relaxed": 0.17}, "least": {"r²SCAN": 0.37, "HSE06": 0.15, "DD-PBE0": -0.35, "HISS": -0.13, "HSE06, relaxed": 0.1}, "most": {"r²SCAN": 0.89, "HSE06": 0.63, "DD-PBE0": 0.24, "HISS": 0.6, "HSE06, relaxed": 0.58}}, "the energy of filling the same site's vacancy from ½F₂, from charge 0 to +1, with electrons at the conduction edge, in eV": {"sites": 14, "mean": {"r²SCAN": -4.63, "HSE06": -4.27, "DD-PBE0": -3.88, "HISS": -4.34, "HSE06, relaxed": -4.22}, "standard_deviation": {"r²SCAN": 0.37, "HSE06": 0.39, "DD-PBE0": 0.41, "HISS": 0.47, "HSE06, relaxed": 0.38}, "least": {"r²SCAN": -5.2, "HSE06": -4.78, "DD-PBE0": -4.53, "HISS": -5.25, "HSE06, relaxed": -4.74}, "most": {"r²SCAN": -4.06, "HSE06": -3.65, "DD-PBE0": -3.24, "HISS": -3.63, "HSE06, relaxed": -3.61}, "HSE06's_mean_by_the_metals": {"Ga2Zn": "-4.33 at 5 sites", "InGaZn": "-3.96 at 3 sites"}}, "the energy of filling the same site's vacancy from ½F₂, from charge +2 to +1, with electrons at the conduction edge, in eV": {"sites": 13, "mean": {"r²SCAN": -4.64, "HSE06": -4.7, "DD-PBE0": -5.3, "HISS": -5.35, "HSE06, relaxed": -4.73}, "standard_deviation": {"r²SCAN": 0.56, "HSE06": 0.57, "DD-PBE0": 0.57, "HISS": 0.59, "HSE06, relaxed": 0.57}, "least": {"r²SCAN": -5.58, "HSE06": -5.63, "DD-PBE0": -6.24, "HISS": -6.31, "HSE06, relaxed": -5.66}, "most": {"r²SCAN": -4.0, "HSE06": -3.98, "DD-PBE0": -4.55, "HISS": -4.51, "HSE06, relaxed": -3.99}}}